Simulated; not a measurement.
{"formula": "LaTaN2S", "space_group": "P4mm", "property": "relaxed structure and formation energy", "method": {"name": "r²SCAN", "program": "dft", "known_error": "On compounds other than oxides and halides in our tests, it missed measured formation enthalpies by 0.06 eV per atom and volumes by 1.6% on average. Its competing phases and elements may have used any of our builds. Put on one zero, their energies agreed within 0.13 meV per atom in nine of ten, but about one magnetic run in fifty ended in another state."}, "notes": ["A learned potential took the relaxation's first steps, and DFT finished it. No distortion of lower symmetry was looked for, except any that an order of spins or orbitals brings, so the crystal may be unstable against one.", "The values with spin–orbit coupling rest on a further run, with no atom moved. All the others leave it out.", "The hull is built from a list of measured and predicted phases of these elements, in the same method. Most of those were relaxed by a learned potential and then loosely by DFT, which in a few left the potential's cell as it was.", "In our tests the cohesive energies of 22 transition metals missed by 0.4 eV per atom on average, and a compound carries its elements' errors in proportion.", "Our list of phases has no other structure of this formula, so none was compared."], "structure": {"cell": {"a": 3.935, "c": 5.813}, "sites": [["La", "1a", 0, 0, 0], ["Ta", "1b", 0.5, 0.5, 0.3457], ["N", "2c", 0.5, 0, 0.2474], ["S", "1b", 0.5, 0.5, 0.7517]], "relaxed_in": "r²SCAN", "before_relaxation": {"source": "a calculated one from the Alexandria database", "space_group": "P4mm", "cell": {"a": 3.955, "c": 5.818}, "sites": [["La", "1a", 0, 0, 0], ["Ta", "1b", 0.5, 0.5, 0.3444], ["N", "2c", 0.5, 0, 0.2455], ["S", "1b", 0.5, 0.5, 0.7519]]}}, "values": {"formation_energy_eV_per_atom": -1.69, "energy_above_hull_meV_per_atom": 124, "cohesive_energy_eV_per_atom": 6.57, "band_gap_eV": 1.08, "gap_is_direct": true, "least_direct_gap_eV": 1.08, "density_g_per_cm3": 7.01, "volume_Å3_per_atom": 18.0, "magnetic_order": "none", "formation_energy_with_spin_orbit_eV_per_atom": -1.687, "band_gap_with_spin_orbit_eV": 1.06, "least_direct_gap_with_spin_orbit_eV": 1.06, "dimensions_of_bonding": 3, "is_polar": true, "nearest_neighbours_Å": {"Ta–N": 2.05, "Ta–S": 2.36, "La–N": 2.44}, "neighbours": {"La": "4 N at 2.44 Å and 4 S at 3.13 Å", "Ta": "4 N at 2.05 Å and 1 S at 2.36 Å [TaN₄S square pyramid]", "N": "2 Ta at 2.05 Å (148° apart) and 2 La at 2.44 Å", "S": "1 Ta at 2.36 Å and 4 La at 3.13 Å"}, "shortest_distances_of_other_pairs_Å": {"La–Ta": 3.43, "La–La": 3.93, "Ta–Ta": 3.93}, "lowest_mixture_of_other_formulas": [{"formula": "La3Ta2N5S2", "space_group": "I4/mmm", "share_of_atoms": 0.48, "formation_energy_eV_per_atom": -1.881, "structure_is_from": "Alexandria"}, {"formula": "Ta3N5", "space_group": "Cmcm", "share_of_atoms": 0.32, "formation_energy_eV_per_atom": -1.274, "structure_is_from": "the Materials Project"}, {"formula": "La2S3", "space_group": "Pnma", "share_of_atoms": 0.2, "formation_energy_eV_per_atom": -2.517, "structure_is_from": "the Materials Project"}], "energy_above_that_mixture_meV_per_atom": 124}, "notes_on_the_results": {"notes": ["Through its 4 N and 4 S, La shares faces with 4 La, edges with 4 Ta, and corners with 4 La and 4 Ta. Through its 4 N and 1 S, Ta shares edges with 4 La, and corners with 4 La and 4 Ta (Ta–N–Ta 148°).", "The formation energy is relative to double hcp La, bcc Ta, N₂ molecules and orthorhombic S₈.", "No moments survive from a start with parallel spins.", "The band gap is direct, at M. The valence bands are as high at A, to within 0.01 eV.", "At its size, the gap in r²SCAN is typically 20 to 40% too narrow, by our tests, and can be under half the real one."]}, "run_times": {"relaxation_and_ground_state": ["The learned potential PET-MAD, first guess at the structure, which DFT may not use (5 atoms): 12 s on 4 vCPUs (AMD EPYC).", "r²SCAN single point, 3 runs (5 atoms): from 5 s (64 k-points) to 8 s (392 k-points) on 4 vCPUs (AMD EPYC), summing to 20 s.", "r²SCAN relaxation (5 atoms, 96 k-points, 7 steps): 9 s on 4 vCPUs (AMD EPYC).", "r²SCAN single point with band energies, 2 runs (5 atoms, 96 k-points): 6 s (bands at 21 k-points) and 8 s (bands at 74 k-points) on 4 vCPUs (AMD EPYC).", "r²SCAN+SOC single point with band energies (5 atoms, 64 k-points, bands at 9 k-points): 9 s on 4 vCPUs (AMD EPYC).", "Together these used 4.3 vCPU-minutes."]}}